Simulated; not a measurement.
{"formula": "C10H7ClN4", "space_group": "P-1", "property": "orbital make-up of the electronic states", "method": {"name": "r²SCAN+rVV10, with Löwdin's projections of the states", "program": "our DFT code", "known_error": "In our tests on 61 crystals, our DFT code and VASP agreed within 0.05 eV on a centre and 1 point on a share nine times in ten, but another choice of orbitals often changes a share by 10 to 60% of itself, and typically moves a centre by 0.1 eV, or by 0.3 for an early metal's d and 0.7 for a metal's p."}, "notes": ["Our DFT code projects the states on free atoms' orbitals, made orthogonal by Löwdin's method, and our own script averages over energy, so counts and shares are approximate.", "A shell's centre is the mean energy of the middle 80% of its filled states, over all its element's atoms, and its marks are the means around their 10% and 90% points. Its count includes its share of the bonds, so a formally empty shell has one too.", "Energies are from the valence-band top, and states are counted down to −12 eV. A shell may have gaps between its marks, so its centre is a mean and needn't be a level. Weight in a distant band can pull a mark far out, and the centre too.", "The shares of the highest filled and the lowest empty state are means over any states that are degenerate with them. Those within 0.3 eV can differ, since a flatter band nearby can outweigh that state.", "The rest of the states lies in shells that aren't named, such as most elements' outer s, or in no orbital, as between the atoms.", "The remaining notes are on the crystal's structure and ground state.", "In a crystal of molecules, the gap in r²SCAN+rVV10 was typically 35 to 45% narrower than by G₀W₀ in our tests."], "caution": "Some of these results are doubtful; see the notes after them.", "structure": {"cell": {"a": 4.012, "b": 10.998, "c": 11.194, "alpha": 113.42, "beta": 91.97, "gamma": 100.33}, "sites": [["C", "2i", 0.0183, 0.1226, 0.1676], ["C", "2i", 0.0256, 0.8243, 0.4833], ["C", "2i", 0.0331, 0.1187, 0.387], ["C", "2i", 0.0498, 0.8235, 0.6984], ["C", "2i", 0.1663, 0.7086, 0.4367], ["C", "2i", 0.1943, 0.7071, 0.6503], ["C", "2i", 0.2254, 0.675, 0.0723], ["C", "2i", 0.2508, 0.6501, 0.519], ["C", "2i", 0.2736, 0.6564, 0.7446], ["C", "2i", 0.2837, 0.6487, 0.9365], ["H", "2i", -0.0351, 0.6853, 0.0901], ["H", "2i", 0.0459, 0.1334, 0.5836], ["H", "2i", 0.1282, 0.033, 0.1299], ["H", "2i", 0.1521, 0.0318, 0.3503], ["H", "2i", 0.2117, 0.6636, 0.335], ["H", "2i", 0.2959, 0.5959, 0.0972], ["H", "2i", 0.3619, 0.5615, 0.4807], ["N", "2i", 0.0403, 0.8279, 0.9172], ["N", "2i", 0.1855, 0.7181, 0.8689], ["N", "2i", 0.4227, 0.5563, 0.7378], ["N", "2i", 0.4277, 0.5522, 0.8585], ["Cl", "2i", 0.4921, 0.8348, 0.1876]], "relaxed_in": "r²SCAN+rVV10", "starting_structure": "a measured one from the Crystallography Open Database"}, "values": {"filled_shells": {"C 2p": {"electrons_per_atom": 2.7, "centre_eV": -4.84, "lower_mark_eV": -9.5, "upper_mark_eV": -0.9}, "H 1s": {"electrons_per_atom": 0.7, "centre_eV": -5.52, "lower_mark_eV": -9.6, "upper_mark_eV": -2.6}, "N 2p": {"electrons_per_atom": 3.3, "centre_eV": -4.18, "lower_mark_eV": -10.2, "upper_mark_eV": -0.5}, "Cl 3p": {"electrons_per_atom": 5.1, "centre_eV": -2.42, "lower_mark_eV": -5.4, "upper_mark_eV": -1.4}}, "shares_within_0.3_eV_of_the_valence_band_top_percent": {"C 2p": 65, "N 2p": 30, "Cl 3p": 3, "H 1s": 1, "the rest": 2}, "shares_within_0.3_eV_of_the_conduction_band_bottom_percent": {"C 2p": 68, "N 2p": 27, "Cl 3p": 1, "the rest": 3}, "shares_of_the_highest_filled_state_percent": {"C 2p": 61, "N 2p": 34, "Cl 3p": 2, "H 1s": 1, "the rest": 2}, "shares_of_the_lowest_empty_state_percent": {"C 2p": 72, "N 2p": 21, "Cl 3p": 2, "the rest": 4}}, "ground_state": {"method": "r²SCAN+rVV10", "program": "our DFT code", "energy_above_hull_meV_per_atom": 320, "magnetic_order": "none"}, "notes_on_the_results": {"notes": ["What a shell has below the lowest energy that is counted, as in the 2s bands of N, O and F, is left out, so its count can be short. That limit may run through a band here, so the marks and centres of N 2p may depend on it.", "The remaining notes are on the crystal's structure and ground state.", "Its volume ends 6% smaller than in the measured structure from which it began. The calculation leaves out thermal and zero-point expansion."]}, "run_times": {"this_property": ["Our DFT code, r²SCAN+rVV10 single point with density of states (44 atoms, 63 k-points, 504-point k-mesh for the density of states): 2.2 min on 16 vCPUs (Intel Xeon)."]}}